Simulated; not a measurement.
{"formula": "Sr3V2O8", "space_group": "R-3m", "property": "Seebeck coefficient against doping and temperature", "of": {"carriers": "holes"}, "method": {"name": "Boltzmann equation at a constant relaxation time, on r²SCAN's bands with spin–orbit coupling", "program": "The DFT code and BoltzTraP2 26.3.1", "known_error": "In our only tests with gaps over 1 eV in r²SCAN, on three oxides and TiCoSb, whose gaps reach 2.2 eV, it fell short of all 14 measured coefficients, typically by a third."}, "notes": ["BoltzTraP2 interpolated the bands from 114 k-points that symmetry leaves distinct, and misses further points near the edges by about 1 meV.", "Each mass is that of one parabolic band with as many holes and the same conductivity or Seebeck coefficient.", "The values without an axis are for grains of all orientations side by side.", "While one sign of carrier conducts, the coefficient depends on how the relaxation time changes with energy, and not on its length. The second set of values has scattering in proportion to the density of states, which in doped crystals missed measurements by more, nearly always falling short, and sometimes had the wrong sign.", "Doping only moves the Fermi level in the static crystal's bands, which is crude at 10²¹ per cm³. Phonon drag and polarons are left out, and whether the crystal can be so doped or so heated isn't calculated.", "The remaining notes are on the crystal's structure and ground state.", "In our tests on thirteen oxides of pentavalent V, the gap in r²SCAN was from 13% narrower than the measured one to 30% wider, and more often wider."], "caution": "Some of these results are doubtful; see the notes after them.", "values": {"net_doping_per_cm3": [1e+18, 1e+19, 1e+20, 1e+21], "seebeck_coefficient_microvolt_per_K": {"300 K": [770, 572, 374, 181], "600 K": [827, 629, 430, 232], "900 K": [855, 657, 458, 259]}, "seebeck_coefficient_with_scattering_by_density_of_states_microvolt_per_K": {"300 K": [703, 506, 313, 148], "600 K": [796, 598, 400, 207], "900 K": [832, 634, 435, 237]}, "seebeck_coefficient_by_axis_microvolt_per_K": {"a": {"300 K": [773, 575, 376, 181], "600 K": [826, 628, 430, 231], "900 K": [856, 658, 459, 260]}, "c": {"300 K": [765, 566, 370, 183], "600 K": [829, 630, 432, 234], "900 K": [854, 655, 457, 257]}}, "conductivity_over_relaxation_time_1e18_per_ohm_m_s": {"300 K": [0.009, 0.09, 0.9, 8.8], "600 K": [0.0075, 0.075, 0.74, 7.2], "900 K": [0.0059, 0.059, 0.59, 5.6]}, "conductivity_over_relaxation_time_by_axis_1e18_per_ohm_m_s": {"a": {"300 K": [0.0089, 0.089, 0.89, 8.8], "600 K": [0.0074, 0.074, 0.74, 7.1], "900 K": [0.0058, 0.058, 0.58, 5.6]}, "c": {"300 K": [0.0093, 0.093, 0.92, 8.8], "600 K": [0.0077, 0.077, 0.76, 7.4], "900 K": [0.0061, 0.061, 0.6, 5.8]}}, "fermi_level_below_the_valence_band_top_eV": {"300 K": [-0.16, -0.1, -0.04, 0.03], "600 K": [-0.38, -0.26, -0.14, -0.02], "900 K": [-0.63, -0.45, -0.27, -0.08]}, "conductivity_mass_in_electron_masses": {"300 K": [3.1, 3.1, 3.1, 3.2], "600 K": [3.8, 3.8, 3.8, 3.9], "900 K": [4.8, 4.8, 4.8, 5.0]}, "seebeck_mass_in_electron_masses": {"300 K": [8.5, 8.5, 8.5, 8.2], "600 K": [6.6, 6.6, 6.6, 6.3], "900 K": [5.5, 5.5, 5.5, 5.3]}, "highest_power_factor_over_relaxation_time_1e10_W_per_m_K2_s": {"300 K": 29, "600 K": 39, "900 K": 38}, "doping_at_that_power_factor_per_cm3": {"300 K": 1e+21, "600 K": 1e+21, "900 K": 1e+21}, "seebeck_coefficient_at_that_power_factor_microvolt_per_K": {"300 K": 181, "600 K": 232, "900 K": 259}, "gap_of_these_bands_eV": 4.09}, "structure": {"cell": {"a": 5.609, "c": 20.119}, "sites": [["Sr", "3a", 0, 0, 0], ["Sr", "6c", 0, 0, 0.202], ["V", "6c", 0, 0, 0.4061], ["O", "6c", 0, 0, 0.322], ["O", "18h", 0.1659, 0.8341, 0.5652]], "relaxed_in": "r²SCAN", "starting_structure": "a measured one from the Crystallography Open Database"}, "ground_state": {"method": "r²SCAN", "program": "dft", "energy_above_hull_meV_per_atom": 0, "magnetic_order": "none"}, "notes_on_the_results": {"notes": ["The bands have a gap of 4.09 eV, against a gap of 4.10 eV without spin–orbit coupling.", "Within 0.3 eV of their top, the valence bands have maxima at the zone-boundary point k = (0, 0, 1.5) (one valley, shared by 2 bands), at the zone-boundary point k = (0, 0, 1.5) (one valley, 0.03 eV lower), at the zone-boundary point k = (0, 0.5, 1) (3 valleys, 0.27 eV lower) and at the zone-boundary point k = (0, 0, 1.5) (one valley, 0.27 eV lower). Here k is in the reciprocal axes of the conventional cell. Valleys with a barrier of under 15 meV between them count as one.", "The highest power factor is sought among the dopings of 10¹⁷ to 10²¹ per cm³ that give the coefficient the carriers' own sign, and leave the Fermi level within 0.5 eV of the gap. At 300, 600 and 900 K it is still rising at one of those limits."]}, "run_times": {"this_property": ["r²SCAN+SOC single point with band energies, 2 runs (13 atoms, 4×4×4 k-mesh): 17 s (bands at 32 k-points) and 44 s (bands at 122 k-points) on 16 vCPUs (AMD EPYC).", "BoltzTraP2, band interpolation and Boltzmann transport (13 atoms, 12 bands, 114 irreducible k-points): 5 s on 4 vCPUs (Intel Xeon).", "BoltzTraP2, band interpolation and search for valleys (13 atoms, 12 bands, 114 irreducible k-points): 2 s on 4 vCPUs (Intel Xeon).", "Together these used 17 vCPU-minutes."]}}